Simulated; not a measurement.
{"material": "amorphous Er₀.₅Ga₀.₅O₀.₉₁N₀.₃₉ on 4H-SiC", "family": "amorphous insulators on GaN and silicon carbide", "design": {"channel": "4H-SiC", "host": "Er", "guest": "Ga", "share": 0.5, "nitrogen": 0.3}, "what": "one periodic stack of amorphous Er₀.₅Ga₀.₅O₀.₉₁N₀.₃₉ and 4H-SiC(0001), with two interfaces", "formula": "Er24Ga24C120H24N22O51Si120", "method": "Quenched from the melt with the learned potential PET-MAD, and partly relaxed in r²SCAN (our DFT code) with the channel's inner planes held. The barriers use this stack's line-up, HSE06 edges for the channel, and dielectric-dependent PBE0 edges for the vibrating glass. The channel is two mirrored halves, whose backs are capped with hydrogen and face each other across a gap.", "check_against_measurements": {"summary": "Barriers for holes were compared with 18 photoemission values from three groups, mostly of simple oxides on GaN. A change of insulator within one group's values was 0.63 eV off, against 1.03 eV for predicting no change, but among the metal oxides alone it was hardly better than predicting no change. Barriers for electrons failed the same check (1.6 eV off, no better than no change), and oxynitrides, the interface's own dipole and the other properties are unchecked.", "properties": {"barrier for holes": {"bar": "missed, with an error in a change of 0.63 eV, where 0.5 was allowed and predicting no change gives 1.03", "least_change_taken_as_resolved": "0.65 eV"}}, "failed": {"barrier for electrons": "an error in a change of 1.63 eV, against a bar of 0.50 and 1.60 for predicting no change"}}, "known_limit": "Against 12 measured cases on GaN and SiC, ten of this method's conduction edges were within about 0.8 eV, as often high as low. MgO's was about 3 eV too low, and that of an oxide of Al and Ti 1.5 eV too high. So a change in the barrier for electrons between insulators was no better than predicting none. Where our DFT code holds a lanthanide's 4f shell in the core, it uses pslibrary's PAW files with an added f projector. That projector was set by agreement with VASP, so a repeat in VASP isn't wholly independent.", "caveats": ["The learned potential treated Er as Y. DFT has Er with its 4f shell in the core, so the edges leave out any 4f levels.", "By our own rule, a cell is partly crystallised if its cations' strongest Bragg peak is over half a perfect crystal's. Glassy ones have 0.15 to 0.4 of it, and some lie between.", "The hybrid's gaps of these glasses can miss those of real films by about 2 eV either way. Silica's is 9.9 eV against a measured 8.9 (Afanas'ev and Stesmans, 2000), and MgO's barriers on GaN are 2.3 eV for holes and 0.1 for electrons, against a measured 1.2 and 2.8 (Supardan and colleagues, 2019)."], "quench_ps": 13.8, "partly_crystallised": false, "strongest_bragg_peak_of_the_cations": 0.167, "barriers_ev": {"electrons": -0.275, "holes": 0.859}, "r2scan_gap_at_one_k_point_ev": 1.778, "largest_force_left_ev_angstrom": 0.035, "structure_from_learned_potential": {"lattice_angstrom": [[9.228, 5.328, 0.0], [-9.228, 5.328, 0.0], [0.0, 0.0, 47.68]], "sites_fractional": [["Si", 0.0015, 0.5048, 0.5725], ["Si", 0.1701, 0.8392, 0.5746], ["Si", 0.0017, 0.0046, 0.5761], ["Si", 0.1673, 0.3374, 0.5749], ["Si", 0.3346, 0.6693, 0.5763], ["Si", 0.3339, 0.169, 0.5762], ["Si", 0.5012, 0.5024, 0.5731], ["Si", 0.6658, 0.8364, 0.5754], ["Si", 0.5003, 0.0059, 0.5761], ["Si", 0.6703, 0.3415, 0.5764], ["Si", 0.8335, 0.6718, 0.5742], ["Si", 0.8313, 0.166, 0.5748], ["C", 0.1692, 0.6711, 0.5616], ["C", 0.3349, 0.0043, 0.562], ["C", 0.1682, 0.1704, 0.5629], ["C", 0.3333, 0.5025, 0.5617], ["C", 0.4991, 0.838, 0.5627], ["C", 0.5006, 0.3344, 0.5618], ["C", 0.6671, 0.6697, 0.5611], ["C", 0.8347, 0.0024, 0.5617], ["C", 0.6668, 0.1712, 0.5627], ["C", 0.8343, 0.5048, 0.5614], ["C", 0.0018, 0.8377, 0.5619], ["C", 0.9996, 0.3351, 0.5616], ["Si", 0.1675, 0.6678, 0.5219], ["Si", 0.3338, 0.0008, 0.5222], ["Si", 0.167, 0.1672, 0.5225], ["Si", 0.3332, 0.5004, 0.522], ["Si", 0.4997, 0.8344, 0.5226], ["Si", 0.5, 0.3329, 0.5222], ["Si", 0.667, 0.6674, 0.5218], ["Si", 0.8336, 0.0002, 0.5222], ["Si", 0.6662, 0.1672, 0.5225], ["Si", 0.8328, 0.5005, 0.5218], ["Si", 0.0001, 0.8341, 0.5221], ["Si", 0.9998, 0.3332, 0.5218], ["C", 0.1667, 0.5, 0.5089], ["C", 0.3333, 0.8333, 0.5089], ["C", 0.1667, 1.0, 0.5089], ["C", 0.3333, 0.3333, 0.5089], ["C", 0.5, 0.6667, 0.5089], ["C", 0.5, 0.1667, 0.5089], ["C", 0.6667, 0.5, 0.5089], ["C", 0.8333, 0.8333, 0.5089], ["C", 0.6667, 1.0, 0.5089], ["C", 0.8333, 0.3333, 0.5089], ["C", 0.0, 0.6667, 0.5089], ["C", 0.0, 0.1667, 0.5089], ["Si", 0.1667, 0.5, 0.4691], ["Si", 0.3333, 0.8333, 0.4691], ["Si", 0.1667, 1.0, 0.4691], ["Si", 0.3333, 0.3333, 0.4691], ["Si", 0.5, 0.6667, 0.4691], ["Si", 0.5, 0.1667, 0.4691], ["Si", 0.6667, 0.5, 0.4691], ["Si", 0.8333, 0.8333, 0.4691], ["Si", 0.6667, 1.0, 0.4691], ["Si", 0.8333, 0.3333, 0.4691], ["Si", 0.0, 0.6667, 0.4691], ["Si", 0.0, 0.1667, 0.4691], ["C", 0.1667, 0.6667, 0.4559], ["C", 0.3333, 0.0, 0.4559], ["C", 0.1667, 0.1667, 0.4559], ["C", 0.3333, 0.5, 0.4559], ["C", 0.5, 0.8333, 0.4559], ["C", 0.5, 0.3333, 0.4559], ["C", 0.6667, 0.6667, 0.4559], ["C", 0.8333, 0.0, 0.4559], ["C", 0.6667, 0.1667, 0.4559], ["C", 0.8333, 0.5, 0.4559], ["C", 0.0, 0.8333, 0.4559], ["C", 0.0, 0.3333, 0.4559], ["Si", 0.1667, 0.6667, 0.4163], ["Si", 0.3333, 0.0, 0.4163], ["Si", 0.1667, 0.1667, 0.4163], ["Si", 0.3333, 0.5, 0.4163], ["Si", 0.5, 0.8333, 0.4163], ["Si", 0.5, 0.3333, 0.4163], ["Si", 0.6667, 0.6667, 0.4163], ["Si", 0.8333, 0.0, 0.4163], ["Si", 0.6667, 0.1667, 0.4163], ["Si", 0.8333, 0.5, 0.4163], ["Si", 0.0, 0.8333, 0.4163], ["Si", 0.0, 0.3333, 0.4163], ["C", 1.0, 0.5, 0.4032], ["C", 0.1667, 0.8333, 0.4032], ["C", 0.0, 0.0, 0.4032], ["C", 0.1667, 0.3333, 0.4032], ["C", 0.3333, 0.6667, 0.4032], ["C", 0.3333, 0.1667, 0.4032], ["C", 0.5, 0.5, 0.4032], ["C", 0.6667, 0.8333, 0.4032], ["C", 0.5, 1.0, 0.4032], ["C", 0.6667, 0.3333, 0.4032], ["C", 0.8333, 0.6667, 0.4032], ["C", 0.8333, 0.1667, 0.4032], ["Si", 1.0, 0.5, 0.3635], ["Si", 0.1667, 0.8333, 0.3635], ["Si", 0.0, 0.0, 0.3635], ["Si", 0.1667, 0.3333, 0.3635], ["Si", 0.3333, 0.6667, 0.3635], ["Si", 0.3333, 0.1667, 0.3635], ["Si", 0.5, 0.5, 0.3635], ["Si", 0.6667, 0.8333, 0.3635], ["Si", 0.5, 1.0, 0.3635], ["Si", 0.6667, 0.3333, 0.3635], ["Si", 0.8333, 0.6667, 0.3635], ["Si", 0.8333, 0.1667, 0.3635], ["C", 0.1667, 0.6667, 0.3503], ["C", 0.3333, 0.0, 0.3503], ["C", 0.1667, 0.1667, 0.3503], ["C", 0.3333, 0.5, 0.3503], ["C", 0.5, 0.8333, 0.3503], ["C", 0.5, 0.3333, 0.3503], ["C", 0.6667, 0.6667, 0.3503], ["C", 0.8333, 0.0, 0.3503], ["C", 0.6667, 0.1667, 0.3503], ["C", 0.8333, 0.5, 0.3503], ["C", 0.0, 0.8333, 0.3503], ["C", 0.0, 0.3333, 0.3503], ["H", 0.1667, 0.6667, 0.3279], ["H", 0.3333, 0.0, 0.3279], ["H", 0.1667, 0.1667, 0.3279], ["H", 0.3333, 0.5, 0.3279], ["H", 0.5, 0.8333, 0.3279], ["H", 0.5, 0.3333, 0.3279], ["H", 0.6667, 0.6667, 0.3279], ["H", 0.8333, 0.0, 0.3279], ["H", 0.6667, 0.1667, 0.3279], ["H", 0.8333, 0.5, 0.3279], ["H", 0.0, 0.8333, 0.3279], ["H", 0.0, 0.3333, 0.3279], ["Si", 0.0015, 0.504, 0.9996], ["Si", 0.1608, 0.8311, 0.0034], ["Si", 0.0026, 0.0018, 0.9977], ["Si", 0.1732, 0.3381, 0.0012], ["Si", 0.332, 0.6677, 0.9973], ["Si", 0.3324, 0.1698, 0.0049], ["Si", 0.4995, 0.504, 0.9976], ["Si", 0.6662, 0.8359, 0.9984], ["Si", 0.4974, 0.0011, 0.9989], ["Si", 0.6586, 0.3268, 0.0002], ["Si", 0.8313, 0.6629, 0.9991], ["Si", 0.8364, 0.1705, 0.997], ["C", 0.167, 0.667, 0.0139], ["C", 0.3323, 0.0009, 0.0141], ["C", 0.1644, 0.1671, 0.014], ["C", 0.3372, 0.5052, 0.013], ["C", 0.4988, 0.8347, 0.012], ["C", 0.4987, 0.3379, 0.0137], ["C", 0.6663, 0.668, 0.012], ["C", 0.835, 0.0021, 0.0114], ["C", 0.6659, 0.1641, 0.0126], ["C", 0.8306, 0.4967, 0.0128], ["C", 0.9946, 0.8332, 0.0135], ["C", 0.0025, 0.3365, 0.0127], ["Si", 0.1669, 0.6658, 0.0529], ["Si", 0.3338, 0.0003, 0.0536], ["Si", 0.1657, 0.1665, 0.0534], ["Si", 0.3346, 0.5018, 0.0524], ["Si", 0.5, 0.8336, 0.0519], ["Si", 0.5, 0.335, 0.0532], ["Si", 0.6664, 0.667, 0.052], ["Si", 0.8336, 0.0004, 0.0516], ["Si", 0.6672, 0.1657, 0.0522], ["Si", 0.8331, 0.4994, 0.0524], ["Si", 0.9978, 0.8331, 0.0528], ["Si", 0.0, 0.3339, 0.0523], ["C", 0.1667, 0.5, 0.0659], ["C", 0.3333, 0.8333, 0.0659], ["C", 0.1667, 1.0, 0.0659], ["C", 0.3333, 0.3333, 0.0659], ["C", 0.5, 0.6667, 0.0659], ["C", 0.5, 0.1667, 0.0659], ["C", 0.6667, 0.5, 0.0659], ["C", 0.8333, 0.8333, 0.0659], ["C", 0.6667, 1.0, 0.0659], ["C", 0.8333, 0.3333, 0.0659], ["C", 0.0, 0.6667, 0.0659], ["C", 0.0, 0.1667, 0.0659], ["Si", 0.1667, 0.5, 0.1056], ["Si", 0.3333, 0.8333, 0.1056], ["Si", 0.1667, 1.0, 0.1056], ["Si", 0.3333, 0.3333, 0.1056], ["Si", 0.5, 0.6667, 0.1056], ["Si", 0.5, 0.1667, 0.1056], ["Si", 0.6667, 0.5, 0.1056], ["Si", 0.8333, 0.8333, 0.1056], ["Si", 0.6667, 1.0, 0.1056], ["Si", 0.8333, 0.3333, 0.1056], ["Si", 0.0, 0.6667, 0.1056], ["Si", 0.0, 0.1667, 0.1056], ["C", 0.1667, 0.6667, 0.1188], ["C", 0.3333, 0.0, 0.1188], ["C", 0.1667, 0.1667, 0.1188], ["C", 0.3333, 0.5, 0.1188], ["C", 0.5, 0.8333, 0.1188], ["C", 0.5, 0.3333, 0.1188], ["C", 0.6667, 0.6667, 0.1188], ["C", 0.8333, 0.0, 0.1188], ["C", 0.6667, 0.1667, 0.1188], ["C", 0.8333, 0.5, 0.1188], ["C", 0.0, 0.8333, 0.1188], ["C", 0.0, 0.3333, 0.1188], ["Si", 0.1667, 0.6667, 0.1584], ["Si", 0.3333, 0.0, 0.1584], ["Si", 0.1667, 0.1667, 0.1584], ["Si", 0.3333, 0.5, 0.1584], ["Si", 0.5, 0.8333, 0.1584], ["Si", 0.5, 0.3333, 0.1584], ["Si", 0.6667, 0.6667, 0.1584], ["Si", 0.8333, 0.0, 0.1584], ["Si", 0.6667, 0.1667, 0.1584], ["Si", 0.8333, 0.5, 0.1584], ["Si", 0.0, 0.8333, 0.1584], ["Si", 0.0, 0.3333, 0.1584], ["C", 1.0, 0.5, 0.1715], ["C", 0.1667, 0.8333, 0.1715], ["C", 0.0, 0.0, 0.1715], ["C", 0.1667, 0.3333, 0.1715], ["C", 0.3333, 0.6667, 0.1715], ["C", 0.3333, 0.1667, 0.1715], ["C", 0.5, 0.5, 0.1715], ["C", 0.6667, 0.8333, 0.1715], ["C", 0.5, 1.0, 0.1715], ["C", 0.6667, 0.3333, 0.1715], ["C", 0.8333, 0.6667, 0.1715], ["C", 0.8333, 0.1667, 0.1715], ["Si", 1.0, 0.5, 0.2112], ["Si", 0.1667, 0.8333, 0.2112], ["Si", 0.0, 0.0, 0.2112], ["Si", 0.1667, 0.3333, 0.2112], ["Si", 0.3333, 0.6667, 0.2112], ["Si", 0.3333, 0.1667, 0.2112], ["Si", 0.5, 0.5, 0.2112], ["Si", 0.6667, 0.8333, 0.2112], ["Si", 0.5, 1.0, 0.2112], ["Si", 0.6667, 0.3333, 0.2112], ["Si", 0.8333, 0.6667, 0.2112], ["Si", 0.8333, 0.1667, 0.2112], ["C", 0.1667, 0.6667, 0.2245], ["C", 0.3333, 0.0, 0.2245], ["C", 0.1667, 0.1667, 0.2245], ["C", 0.3333, 0.5, 0.2245], ["C", 0.5, 0.8333, 0.2245], ["C", 0.5, 0.3333, 0.2245], ["C", 0.6667, 0.6667, 0.2245], ["C", 0.8333, 0.0, 0.2245], ["C", 0.6667, 0.1667, 0.2245], ["C", 0.8333, 0.5, 0.2245], ["C", 0.0, 0.8333, 0.2245], ["C", 0.0, 0.3333, 0.2245], ["H", 0.1667, 0.6667, 0.2469], ["H", 0.3333, 0.0, 0.2469], ["H", 0.1667, 0.1667, 0.2469], ["H", 0.3333, 0.5, 0.2469], ["H", 0.5, 0.8333, 0.2469], ["H", 0.5, 0.3333, 0.2469], ["H", 0.6667, 0.6667, 0.2469], ["H", 0.8333, 0.0, 0.2469], ["H", 0.6667, 0.1667, 0.2469], ["H", 0.8333, 0.5, 0.2469], ["H", 0.0, 0.8333, 0.2469], ["H", 0.0, 0.3333, 0.2469], ["Ga", 0.2776, 0.3541, 0.7292], ["Er", 0.9472, 0.496, 0.6855], ["Er", 0.752, 0.4613, 0.8717], ["O", 0.472, 0.9996, 0.9646], ["O", 0.8882, 0.8598, 0.9103], ["Er", 0.5928, 0.1149, 0.6972], ["Ga", 0.1182, 0.3624, 0.7893], ["O", 0.6259, 0.306, 0.9672], ["Er", 0.3618, 0.7234, 0.6992], ["N", 0.7283, 0.9799, 0.8307], ["O", 0.503, 0.5007, 0.6077], ["O", 0.7499, 0.0902, 0.6736], ["O", 0.5143, 0.8036, 0.7812], ["N", 0.9711, 0.6941, 0.8719], ["Ga", 0.403, 0.6412, 0.8687], ["O", 0.6612, 0.8356, 0.9638], ["O", 0.5327, 0.0667, 0.741], ["N", 0.463, 0.1836, 0.6664], ["O", 0.8066, 0.3298, 0.8388], ["O", 0.836, 0.1725, 0.6094], ["O", 0.8584, 0.3824, 0.8985], ["Ga", 0.4455, 0.9225, 0.7684], ["O", 0.2513, 0.0505, 0.7597], ["O", 0.527, 0.2332, 0.8661], ["O", 0.0031, 0.0009, 0.6106], ["O", 0.4058, 0.9143, 0.6757], ["O", 0.3367, 0.1611, 0.6108], ["O", 0.4994, 0.5065, 0.9632], ["O", 0.3406, 0.2168, 0.9209], ["Ga", 0.9852, 0.3365, 0.6236], ["O", 0.9626, 0.92, 0.7672], ["Er", 0.2525, 0.9638, 0.655], ["Ga", 0.8395, 0.7485, 0.7834], ["Ga", 0.1682, 0.6894, 0.9475], ["Ga", 0.9474, 0.7938, 0.6787], ["O", 0.1875, 0.2951, 0.6953], ["Ga", 0.0296, 0.3547, 0.9518], ["Er", 0.1407, 0.1, 0.7908], ["O", 0.0054, 0.9607, 0.8279], ["Er", 0.7189, 0.8865, 0.8751], ["O", 0.1234, 0.5631, 0.7124], ["Ga", 0.2986, 0.366, 0.836], ["N", 0.6741, 0.357, 0.6127], ["O", 0.1582, 0.3462, 0.61], ["O", 0.9517, 0.6631, 0.7676], ["Er", 0.9774, 0.134, 0.6787], ["N", 0.0454, 0.7056, 0.6615], ["Er", 0.5965, 0.1046, 0.8388], ["N", 0.4574, 0.5839, 0.8348], ["N", 0.6549, 0.6411, 0.7661], ["O", 0.4926, 0.6559, 0.905], ["Er", 0.7908, 0.428, 0.939], ["O", 0.1701, 0.8364, 0.6093], ["O", 0.3058, 0.3346, 0.8738], ["Er", 0.4694, 0.2003, 0.7661], ["Er", 0.0125, 0.3493, 0.8746], ["Er", 0.4911, 0.8482, 0.9349], ["N", 0.8039, 0.6314, 0.8183], ["Er", 0.2276, 0.7853, 0.8657], ["O", 0.1865, 0.3404, 0.967], ["Er", 0.9157, 0.0716, 0.9285], ["O", 0.6916, 0.9698, 0.9121], ["O", 0.0092, 0.3541, 0.6608], ["N", 0.0872, 0.5141, 0.7826], ["O", 0.1131, 0.9697, 0.6906], ["N", 0.8366, 0.6756, 0.6114], ["Er", 0.0906, 0.8711, 0.7363], ["Er", 0.8662, 0.4638, 0.8013], ["Er", 0.3563, 0.5093, 0.637], ["O", 0.5005, 0.0226, 0.6116], ["O", 0.0027, 0.5071, 0.6079], ["Ga", 0.3496, 0.1874, 0.8818], ["O", 0.4856, 0.0539, 0.7984], ["Ga", 0.932, 0.0844, 0.8355], ["N", 0.0099, 0.514, 0.9627], ["O", 0.6833, 0.5076, 0.9112], ["N", 0.3256, 0.6687, 0.9616], ["Ga", 0.8335, 0.8491, 0.6257], ["O", 0.4665, 0.7023, 0.6621], ["N", 0.6694, 0.8384, 0.6105], ["O", 0.3752, 0.2875, 0.8081], ["O", 0.47, 0.3603, 0.7248], ["O", 0.0872, 0.318, 0.9172], ["N", 0.4694, 0.844, 0.8563], ["Ga", 0.1906, 0.5799, 0.7484], ["Ga", 0.0074, 0.674, 0.6241], ["Ga", 0.6398, 0.72, 0.682], ["N", 0.0929, 0.2766, 0.8251], ["Ga", 0.0492, 0.8429, 0.899], ["O", 0.0276, 0.0142, 0.9638], ["Er", 0.6947, 0.6824, 0.9349], ["O", 0.921, 0.1058, 0.8752], ["N", 0.5933, 0.5303, 0.6653], ["Er", 0.3321, 0.4161, 0.9267], ["Ga", 0.5552, 0.7174, 0.7486], ["O", 0.1536, 0.8311, 0.9697], ["N", 0.163, 0.2754, 0.7613], ["O", 0.3514, 0.5621, 0.7379], ["O", 0.8246, 0.6442, 0.9649], ["Er", 0.5916, 0.9276, 0.6419], ["Er", 0.5697, 0.5092, 0.8045], ["Ga", 0.666, 0.5171, 0.6288], ["Ga", 0.9675, 0.777, 0.8378], ["N", 0.2179, 0.8233, 0.917], ["Er", 0.2913, 0.0331, 0.9468], ["N", 0.8548, 0.1879, 0.9616], ["O", 0.7152, 0.3644, 0.7025], ["Ga", 0.5135, 0.2027, 0.6282], ["O", 0.6767, 0.3915, 0.7766], ["N", 0.5908, 0.7983, 0.7133], ["O", 0.2091, 0.9949, 0.8766], ["N", 0.2581, 0.789, 0.7538], ["N", 0.8274, 0.8642, 0.6656], ["O", 0.2064, 0.5667, 0.8735], ["Er", 0.725, 0.5214, 0.737], ["O", 0.1386, 0.7816, 0.821], ["Ga", 0.1385, 0.7187, 0.7861], ["Ga", 0.5466, 0.8043, 0.8209], ["Ga", 0.5306, 0.3585, 0.6859], ["O", 0.8987, 0.6824, 0.7113], ["O", 0.3338, 0.6599, 0.6102]]}, "structure_after_r2scan": {"lattice_angstrom": [[9.228, 5.328, 0.0], [-9.228, 5.328, 0.0], [0.0, 0.0, 47.68]], "sites_fractional": [["Si", 0.0006, 0.5019, 0.5726], ["Si", 0.1688, 0.8371, 0.5755], ["Si", 0.9999, 0.002, 0.5765], ["Si", 0.1656, 0.3353, 0.5748], ["Si", 0.3355, 0.6697, 0.576], ["Si", 0.3328, 0.1679, 0.5758], ["Si", 0.5019, 0.5004, 0.5726], ["Si", 0.666, 0.8344, 0.576], ["Si", 0.4988, 0.0027, 0.5756], ["Si", 0.6679, 0.3365, 0.5763], ["Si", 0.8324, 0.6687, 0.5743], ["Si", 0.8307, 0.1639, 0.5746], ["C", 0.1686, 0.6694, 0.562], ["C", 0.3331, 0.0018, 0.5621], ["C", 0.1662, 0.1686, 0.563], ["C", 0.3331, 0.5012, 0.562], ["C", 0.4998, 0.8364, 0.5625], ["C", 0.5001, 0.3327, 0.5614], ["C", 0.667, 0.6685, 0.5611], ["C", 0.8338, 0.0001, 0.5618], ["C", 0.6658, 0.1682, 0.5625], ["C", 0.8333, 0.5018, 0.5616], ["C", 0.0011, 0.8358, 0.5623], ["C", 0.9989, 0.3335, 0.5615], ["Si", 0.1675, 0.6677, 0.5221], ["Si", 0.3332, 0.0001, 0.5223], ["Si", 0.1664, 0.1668, 0.5226], ["Si", 0.333, 0.5001, 0.5221], ["Si", 0.5001, 0.8341, 0.5225], ["Si", 0.5, 0.3325, 0.522], ["Si", 0.6672, 0.6674, 0.5218], ["Si", 0.8333, 0.9997, 0.5224], ["Si", 0.6661, 0.1667, 0.5224], ["Si", 0.8326, 0.5, 0.5219], ["Si", 0.0001, 0.8339, 0.5224], ["Si", 0.9997, 0.3329, 0.5218], ["C", 0.1667, 0.5, 0.5089], ["C", 0.3333, 0.8333, 0.5089], ["C", 0.1667, 1.0, 0.5089], ["C", 0.3333, 0.3333, 0.5089], ["C", 0.5, 0.6667, 0.5089], ["C", 0.5, 0.1667, 0.5089], ["C", 0.6667, 0.5, 0.5089], ["C", 0.8333, 0.8333, 0.5089], ["C", 0.6667, 1.0, 0.5089], ["C", 0.8333, 0.3333, 0.5089], ["C", 0.0, 0.6667, 0.5089], ["C", 0.0, 0.1667, 0.5089], ["Si", 0.1667, 0.5, 0.4691], ["Si", 0.3333, 0.8333, 0.4691], ["Si", 0.1667, 1.0, 0.4691], ["Si", 0.3333, 0.3333, 0.4691], ["Si", 0.5, 0.6667, 0.4691], ["Si", 0.5, 0.1667, 0.4691], ["Si", 0.6667, 0.5, 0.4691], ["Si", 0.8333, 0.8333, 0.4691], ["Si", 0.6667, 1.0, 0.4691], ["Si", 0.8333, 0.3333, 0.4691], ["Si", 0.0, 0.6667, 0.4691], ["Si", 0.0, 0.1667, 0.4691], ["C", 0.1667, 0.6667, 0.4559], ["C", 0.3333, 0.0, 0.4559], ["C", 0.1667, 0.1667, 0.4559], ["C", 0.3333, 0.5, 0.4559], ["C", 0.5, 0.8333, 0.4559], ["C", 0.5, 0.3333, 0.4559], ["C", 0.6667, 0.6667, 0.4559], ["C", 0.8333, 0.0, 0.4559], ["C", 0.6667, 0.1667, 0.4559], ["C", 0.8333, 0.5, 0.4559], ["C", 0.0, 0.8333, 0.4559], ["C", 0.0, 0.3333, 0.4559], ["Si", 0.1667, 0.6667, 0.4163], ["Si", 0.3333, 0.0, 0.4163], ["Si", 0.1667, 0.1667, 0.4163], ["Si", 0.3333, 0.5, 0.4163], ["Si", 0.5, 0.8333, 0.4163], ["Si", 0.5, 0.3333, 0.4163], ["Si", 0.6667, 0.6667, 0.4163], ["Si", 0.8333, 0.0, 0.4163], ["Si", 0.6667, 0.1667, 0.4163], ["Si", 0.8333, 0.5, 0.4163], ["Si", 0.0, 0.8333, 0.4163], ["Si", 0.0, 0.3333, 0.4163], ["C", 1.0, 0.5, 0.4032], ["C", 0.1667, 0.8333, 0.4032], ["C", 0.0, 0.0, 0.4032], ["C", 0.1667, 0.3333, 0.4032], ["C", 0.3333, 0.6667, 0.4032], ["C", 0.3333, 0.1667, 0.4032], ["C", 0.5, 0.5, 0.4032], ["C", 0.6667, 0.8333, 0.4032], ["C", 0.5, 1.0, 0.4032], ["C", 0.6667, 0.3333, 0.4032], ["C", 0.8333, 0.6667, 0.4032], ["C", 0.8333, 0.1667, 0.4032], ["Si", 1.0, 0.5, 0.3635], ["Si", 0.1667, 0.8333, 0.3635], ["Si", 0.0, 0.0, 0.3635], ["Si", 0.1667, 0.3333, 0.3635], ["Si", 0.3333, 0.6667, 0.3635], ["Si", 0.3333, 0.1667, 0.3635], ["Si", 0.5, 0.5, 0.3635], ["Si", 0.6667, 0.8333, 0.3635], ["Si", 0.5, 1.0, 0.3635], ["Si", 0.6667, 0.3333, 0.3635], ["Si", 0.8333, 0.6667, 0.3635], ["Si", 0.8333, 0.1667, 0.3635], ["C", 0.1667, 0.6667, 0.3503], ["C", 0.3333, 0.0, 0.3503], ["C", 0.1667, 0.1667, 0.3503], ["C", 0.3333, 0.5, 0.3503], ["C", 0.5, 0.8333, 0.3503], ["C", 0.5, 0.3333, 0.3503], ["C", 0.6667, 0.6667, 0.3503], ["C", 0.8333, 0.0, 0.3503], ["C", 0.6667, 0.1667, 0.3503], ["C", 0.8333, 0.5, 0.3503], ["C", 0.0, 0.8333, 0.3503], ["C", 0.0, 0.3333, 0.3503], ["H", 0.1667, 0.6667, 0.3279], ["H", 0.3333, 0.0, 0.3279], ["H", 0.1667, 0.1667, 0.3279], ["H", 0.3333, 0.5, 0.3279], ["H", 0.5, 0.8333, 0.3279], ["H", 0.5, 0.3333, 0.3279], ["H", 0.6667, 0.6667, 0.3279], ["H", 0.8333, 0.0, 0.3279], ["H", 0.6667, 0.1667, 0.3279], ["H", 0.8333, 0.5, 0.3279], ["H", 0.0, 0.8333, 0.3279], ["H", 0.0, 0.3333, 0.3279], ["Si", 0.0027, 0.501, 0.9992], ["Si", 0.1604, 0.8284, 0.0013], ["Si", 0.999, 0.9964, 0.9975], ["Si", 0.1732, 0.3348, 0.002], ["Si", 0.334, 0.6617, 0.9982], ["Si", 0.3333, 0.1669, 0.0082], ["Si", 0.4987, 0.4998, 0.9984], ["Si", 0.6692, 0.8331, 0.9978], ["Si", 0.498, 0.998, 0.9981], ["Si", 0.6609, 0.3248, 1.0], ["Si", 0.8314, 0.6582, 0.9984], ["Si", 0.8341, 0.1676, 0.9976], ["C", 0.1679, 0.666, 0.0132], ["C", 0.3316, 0.9978, 0.013], ["C", 0.1644, 0.1627, 0.0136], ["C", 0.337, 0.4999, 0.0139], ["C", 0.501, 0.8325, 0.0115], ["C", 0.4996, 0.3346, 0.0136], ["C", 0.667, 0.6648, 0.0116], ["C", 0.8345, 0.9998, 0.0115], ["C", 0.6645, 0.1614, 0.0126], ["C", 0.8318, 0.4941, 0.0126], ["C", 0.9953, 0.8296, 0.0126], ["C", 0.0026, 0.3335, 0.0128], ["Si", 0.1664, 0.6657, 0.0525], ["Si", 0.3334, 0.9991, 0.0536], ["Si", 0.1652, 0.1655, 0.0537], ["Si", 0.3346, 0.5012, 0.0529], ["Si", 0.501, 0.8335, 0.0517], ["Si", 0.5005, 0.3347, 0.0536], ["Si", 0.6666, 0.6667, 0.0518], ["Si", 0.833, 0.9995, 0.0516], ["Si", 0.6669, 0.1649, 0.0521], ["Si", 0.8337, 0.4989, 0.0523], ["Si", 0.9976, 0.8319, 0.0523], ["Si", 0.0, 0.3339, 0.0524], ["C", 0.1667, 0.5, 0.0659], ["C", 0.3333, 0.8333, 0.0659], ["C", 0.1667, 1.0, 0.0659], ["C", 0.3333, 0.3333, 0.0659], ["C", 0.5, 0.6667, 0.0659], ["C", 0.5, 0.1667, 0.0659], ["C", 0.6667, 0.5, 0.0659], ["C", 0.8333, 0.8333, 0.0659], ["C", 0.6667, 1.0, 0.0659], ["C", 0.8333, 0.3333, 0.0659], ["C", 0.0, 0.6667, 0.0659], ["C", 0.0, 0.1667, 0.0659], ["Si", 0.1667, 0.5, 0.1056], ["Si", 0.3333, 0.8333, 0.1056], ["Si", 0.1667, 1.0, 0.1056], ["Si", 0.3333, 0.3333, 0.1056], ["Si", 0.5, 0.6667, 0.1056], ["Si", 0.5, 0.1667, 0.1056], ["Si", 0.6667, 0.5, 0.1056], ["Si", 0.8333, 0.8333, 0.1056], ["Si", 0.6667, 1.0, 0.1056], ["Si", 0.8333, 0.3333, 0.1056], ["Si", 0.0, 0.6667, 0.1056], ["Si", 0.0, 0.1667, 0.1056], ["C", 0.1667, 0.6667, 0.1188], ["C", 0.3333, 0.0, 0.1188], ["C", 0.1667, 0.1667, 0.1188], ["C", 0.3333, 0.5, 0.1188], ["C", 0.5, 0.8333, 0.1188], ["C", 0.5, 0.3333, 0.1188], ["C", 0.6667, 0.6667, 0.1188], ["C", 0.8333, 0.0, 0.1188], ["C", 0.6667, 0.1667, 0.1188], ["C", 0.8333, 0.5, 0.1188], ["C", 0.0, 0.8333, 0.1188], ["C", 0.0, 0.3333, 0.1188], ["Si", 0.1667, 0.6667, 0.1584], ["Si", 0.3333, 0.0, 0.1584], ["Si", 0.1667, 0.1667, 0.1584], ["Si", 0.3333, 0.5, 0.1584], ["Si", 0.5, 0.8333, 0.1584], ["Si", 0.5, 0.3333, 0.1584], ["Si", 0.6667, 0.6667, 0.1584], ["Si", 0.8333, 0.0, 0.1584], ["Si", 0.6667, 0.1667, 0.1584], ["Si", 0.8333, 0.5, 0.1584], ["Si", 0.0, 0.8333, 0.1584], ["Si", 0.0, 0.3333, 0.1584], ["C", 1.0, 0.5, 0.1715], ["C", 0.1667, 0.8333, 0.1715], ["C", 0.0, 0.0, 0.1715], ["C", 0.1667, 0.3333, 0.1715], ["C", 0.3333, 0.6667, 0.1715], ["C", 0.3333, 0.1667, 0.1715], ["C", 0.5, 0.5, 0.1715], ["C", 0.6667, 0.8333, 0.1715], ["C", 0.5, 1.0, 0.1715], ["C", 0.6667, 0.3333, 0.1715], ["C", 0.8333, 0.6667, 0.1715], ["C", 0.8333, 0.1667, 0.1715], ["Si", 1.0, 0.5, 0.2112], ["Si", 0.1667, 0.8333, 0.2112], ["Si", 0.0, 0.0, 0.2112], ["Si", 0.1667, 0.3333, 0.2112], ["Si", 0.3333, 0.6667, 0.2112], ["Si", 0.3333, 0.1667, 0.2112], ["Si", 0.5, 0.5, 0.2112], ["Si", 0.6667, 0.8333, 0.2112], ["Si", 0.5, 1.0, 0.2112], ["Si", 0.6667, 0.3333, 0.2112], ["Si", 0.8333, 0.6667, 0.2112], ["Si", 0.8333, 0.1667, 0.2112], ["C", 0.1667, 0.6667, 0.2245], ["C", 0.3333, 0.0, 0.2245], ["C", 0.1667, 0.1667, 0.2245], ["C", 0.3333, 0.5, 0.2245], ["C", 0.5, 0.8333, 0.2245], ["C", 0.5, 0.3333, 0.2245], ["C", 0.6667, 0.6667, 0.2245], ["C", 0.8333, 0.0, 0.2245], ["C", 0.6667, 0.1667, 0.2245], ["C", 0.8333, 0.5, 0.2245], ["C", 0.0, 0.8333, 0.2245], ["C", 0.0, 0.3333, 0.2245], ["H", 0.1667, 0.6667, 0.2469], ["H", 0.3333, 0.0, 0.2469], ["H", 0.1667, 0.1667, 0.2469], ["H", 0.3333, 0.5, 0.2469], ["H", 0.5, 0.8333, 0.2469], ["H", 0.5, 0.3333, 0.2469], ["H", 0.6667, 0.6667, 0.2469], ["H", 0.8333, 0.0, 0.2469], ["H", 0.6667, 0.1667, 0.2469], ["H", 0.8333, 0.5, 0.2469], ["H", 0.0, 0.8333, 0.2469], ["H", 0.0, 0.3333, 0.2469], ["Ga", 0.2578, 0.3159, 0.7302], ["Er", 0.9368, 0.479, 0.6869], ["Er", 0.7515, 0.4353, 0.8719], ["O", 0.4703, 0.9906, 0.9639], ["O", 0.8435, 0.8369, 0.9093], ["Er", 0.5737, 0.0905, 0.6975], ["Ga", 0.1121, 0.3301, 0.791], ["O", 0.6319, 0.3085, 0.967], ["Er", 0.3571, 0.6986, 0.7007], ["N", 0.7193, 0.9538, 0.8323], ["O", 0.5067, 0.4992, 0.6072], ["O", 0.7161, 0.0528, 0.6728], ["O", 0.5089, 0.7777, 0.7816], ["N", 0.968, 0.6814, 0.8741], ["Ga", 0.3958, 0.6126, 0.8687], ["O", 0.6741, 0.8327, 0.9628], ["O", 0.5139, 0.039, 0.7413], ["N", 0.4507, 0.1597, 0.666], ["O", 0.777, 0.2972, 0.8373], ["O", 0.8368, 0.1697, 0.609], ["O", 0.8633, 0.363, 0.8974], ["Ga", 0.4357, 0.8936, 0.7689], ["O", 0.239, 0.0059, 0.7643], ["O", 0.5131, 0.2028, 0.8687], ["O", 0.9973, 0.9966, 0.6111], ["O", 0.3933, 0.8877, 0.6776], ["O", 0.3354, 0.1641, 0.61], ["O", 0.4956, 0.4962, 0.9638], ["O", 0.3587, 0.2211, 0.925], ["Ga", 0.9815, 0.3319, 0.6239], ["O", 0.9528, 0.8867, 0.7698], ["Er", 0.2429, 0.937, 0.6591], ["Ga", 0.8272, 0.7097, 0.7838], ["Ga", 0.182, 0.6764, 0.9479], ["Ga", 0.9427, 0.7703, 0.6817], ["O", 0.1331, 0.235, 0.7006], ["Ga", 0.0274, 0.3412, 0.9524], ["Er", 0.1293, 0.0628, 0.793], ["O", 0.0075, 0.9331, 0.8321], ["Er", 0.6921, 0.871, 0.8782], ["O", 0.1188, 0.5445, 0.7117], ["Ga", 0.2913, 0.3362, 0.8366], ["N", 0.667, 0.3441, 0.6128], ["O", 0.1579, 0.3484, 0.6102], ["O", 0.9442, 0.6297, 0.7694], ["Er", 0.9429, 0.1122, 0.6769], ["N", 0.0326, 0.6806, 0.6619], ["Er", 0.5818, 0.0772, 0.8396], ["N", 0.4462, 0.5515, 0.8346], ["N", 0.6403, 0.6047, 0.7675], ["O", 0.4955, 0.6418, 0.9049], ["Er", 0.7959, 0.4121, 0.9385], ["O", 0.1662, 0.8304, 0.6104], ["O", 0.2926, 0.3142, 0.8752], ["Er", 0.4537, 0.1665, 0.7688], ["Er", 0.0161, 0.3155, 0.8772], ["Er", 0.4876, 0.8314, 0.936], ["N", 0.7939, 0.5941, 0.8193], ["Er", 0.2175, 0.7476, 0.8726], ["O", 0.1849, 0.3315, 0.9679], ["Er", 0.8862, 0.0488, 0.9316], ["O", 0.6744, 0.9777, 0.9117], ["O", 0.9854, 0.331, 0.6615], ["N", 0.0691, 0.4721, 0.782], ["O", 0.1203, 0.9227, 0.6961], ["N", 0.8335, 0.6687, 0.6116], ["Er", 0.082, 0.8312, 0.7397], ["Er", 0.849, 0.4255, 0.8], ["Er", 0.3586, 0.5079, 0.6338], ["O", 0.495, 0.0122, 0.611], ["O", 0.0018, 0.502, 0.608], ["Ga", 0.3522, 0.1863, 0.8864], ["O", 0.4818, 0.0281, 0.7989], ["Ga", 0.9221, 0.0507, 0.8377], ["N", 0.0134, 0.5065, 0.9617], ["O", 0.6904, 0.4904, 0.9107], ["N", 0.3301, 0.6491, 0.963], ["Ga", 0.8309, 0.841, 0.6267], ["O", 0.4566, 0.6813, 0.663], ["N", 0.6676, 0.8329, 0.6114], ["O", 0.3736, 0.2538, 0.8107], ["O", 0.4552, 0.3332, 0.7234], ["O", 0.0806, 0.2901, 0.9188], ["N", 0.4538, 0.8134, 0.8559], ["Ga", 0.1768, 0.5464, 0.7482], ["Ga", 0.0021, 0.6655, 0.6244], ["Ga", 0.6363, 0.7011, 0.6824], ["N", 0.0845, 0.2439, 0.827], ["Ga", 0.0002, 0.8475, 0.8917], ["O", 0.012, 0.0053, 0.9636], ["Er", 0.6808, 0.6512, 0.9356], ["O", 0.9144, 0.0755, 0.877], ["N", 0.5891, 0.5125, 0.6651], ["Er", 0.3254, 0.4021, 0.9301], ["Ga", 0.5426, 0.6832, 0.7499], ["O", 0.1575, 0.8271, 0.9671], ["N", 0.1755, 0.248, 0.7655], ["O", 0.336, 0.5276, 0.7373], ["O", 0.8248, 0.6351, 0.9643], ["Er", 0.5593, 0.8971, 0.6408], ["Er", 0.5612, 0.4761, 0.8061], ["Ga", 0.6652, 0.5058, 0.6287], ["Ga", 0.9626, 0.74, 0.837], ["N", 0.2772, 0.8026, 0.9171], ["Er", 0.2895, 0.9962, 0.9381], ["N", 0.8468, 0.1851, 0.962], ["O", 0.7042, 0.3368, 0.7023], ["Ga", 0.5026, 0.1869, 0.6276], ["O", 0.6637, 0.3591, 0.7753], ["N", 0.5807, 0.7643, 0.7147], ["O", 0.1928, 0.9886, 0.8927], ["N", 0.2479, 0.7525, 0.7559], ["N", 0.8301, 0.8481, 0.6672], ["O", 0.1983, 0.5364, 0.8746], ["Er", 0.6994, 0.4841, 0.7367], ["O", 0.1323, 0.7414, 0.8236], ["Ga", 0.1312, 0.6788, 0.7886], ["Ga", 0.5384, 0.779, 0.8216], ["Ga", 0.5228, 0.337, 0.6849], ["O", 0.8827, 0.6476, 0.7131], ["O", 0.343, 0.6679, 0.6103]]}, "definitions": "The barrier for holes is the channel's valence edge less the insulator's, and that for electrons is the insulator's conduction edge less the channel's. By our own rule, the glass's valence edge passes over one filled level for every 20 anions, which in oxides usually puts it 0.2 to 0.7 eV under the highest, and with nitrogen can put it further. Its conduction edge passes over up to as many empty levels that are spread over fewer than ten atoms.", "run_times": ["r²SCAN and HSE06 on the channel's crystal in our DFT code (8 atoms): 8 s on 16 vCPUs (Intel Xeon).", "melt, quench and vibrations of the glass with PET-MAD, 6 runs (115 atoms): 1,894 to 1,980 s each on 4 vCPUs (AMD EPYC).", "r²SCAN relaxation of the glass in our DFT code, 6 runs (115 atoms): 188 to 830 s each on 16 vCPUs (AMD EPYC, Intel Xeon).", "levels of the glass in our DFT code, once with HSE06 and twice with dielectric-dependent PBE0, 6 runs (115 atoms): 333 to 628 s each on 16 vCPUs (AMD EPYC, Intel Xeon).", "melt and quench of the insulator on the channel with PET-MAD, 10 runs (289 atoms): 849 to 2,243 s each on 16 vCPUs (AMD EPYC, Intel Xeon).", "r²SCAN relaxation of the stack in our DFT code, 10 runs (385 atoms): 232 to 567 s each on 16 vCPUs (AMD EPYC, Intel Xeon)."]}